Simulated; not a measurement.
{"series": "Cd on Si in 3C-SiC", "what_changes": "the dopant's concentration, and with it the shape of its ordered array", "about": "These values are gathered from the members' own records, and the series may have further members that aren't given here. A pair of members is compared in the methods that have both. The methods disagree on it if two put it in opposite orders, each by more than any stated margin, and it's otherwise too close to tell if one is within that margin. Signs are counted likewise. A percentage is null where the mean size is within the margin. Agreement between methods doesn't show that they're right.", "quantities": [{"quantity": "free electrons for each dopant, with holes negative", "methods_and_checks": ["Plane-wave PAW calculations in VASP 6.6.1 (our patched build) of ordered supercells with the undoped lattice, on r²SCAN's structures (with rVV10 in a layered host), with no spin–orbit coupling. Our own script unfolds their bands onto the host's."], "members": [{"member": "1.56% of the Si sites (7.6×10²⁰ cm⁻³)", "note": "In r²SCAN, TASK and LAK it has a moment. In r²SCAN, TASK and LAK a band edge isn't well defined.", "r²SCAN": 0.0, "TASK": 0.0, "LAK": 0.0}, {"member": "3.12% of the Si sites (1.5×10²¹ cm⁻³)", "note": "In HSE06, r²SCAN, TASK and LAK it has a moment. In HSE06, r²SCAN, TASK and LAK a band edge isn't well defined.", "HSE06": 0.0, "r²SCAN": 0.0, "TASK": 0.0, "LAK": 0.0}, {"member": "6.25% of the Si sites (3.0×10²¹ cm⁻³)", "note": "In HSE06, r²SCAN, TASK and LAK it has a moment. In HSE06, r²SCAN, TASK and LAK its carriers are neither clearly free nor clearly bound. In HSE06, r²SCAN, TASK and LAK a band edge isn't well defined."}], "agreement": {"margin": 0.15, "all methods": {"on_each_member's_sign": {"agree": 0, "disagree": 0, "too_close_to_tell": 2}, "on_each_pair's_order": {"agree": 0, "disagree": 0, "too_close_to_tell": 1}}, "TASK against r²SCAN": {"on_each_member's_sign": {"agree": 0, "disagree": 0, "too_close_to_tell": 2}, "on_each_pair's_order": {"agree": 0, "disagree": 0, "too_close_to_tell": 1}, "mean_difference": 0.0, "mean_absolute_difference_as_percent_of_the_mean_size": null, "mean_absolute_difference_in_changes_between_members_as_percent_of_their_mean_size": null}, "LAK against r²SCAN": {"on_each_member's_sign": {"agree": 0, "disagree": 0, "too_close_to_tell": 2}, "on_each_pair's_order": {"agree": 0, "disagree": 0, "too_close_to_tell": 1}, "mean_difference": 0.0, "mean_absolute_difference_as_percent_of_the_mean_size": null, "mean_absolute_difference_in_changes_between_members_as_percent_of_their_mean_size": null}}}, {"quantity": "the gap between the cell's own filled and empty bands, at the undoped lattice, in eV", "methods_and_checks": ["Plane-wave PAW calculations in VASP 6.6.1 (our patched build) of ordered supercells with the undoped lattice, on r²SCAN's structures (with rVV10 in a layered host), with no spin–orbit coupling. Our own script unfolds their bands onto the host's. It's over the k-points that were run, and counts the dopant's own bands. It's negative where they overlap, and isn't given where the carriers are clearly free or a band is partly filled."], "members": [{"member": "1.56% of the Si sites (7.6×10²⁰ cm⁻³)", "note": "In r²SCAN, TASK and LAK it has a moment. In r²SCAN, TASK and LAK a band edge isn't well defined."}, {"member": "3.12% of the Si sites (1.5×10²¹ cm⁻³)", "note": "In HSE06, r²SCAN, TASK and LAK it has a moment. In HSE06, r²SCAN, TASK and LAK a band edge isn't well defined.", "HSE06": -0.209, "r²SCAN": -0.195, "TASK": -0.202}, {"member": "6.25% of the Si sites (3.0×10²¹ cm⁻³)", "note": "In HSE06, r²SCAN, TASK and LAK it has a moment. In HSE06, r²SCAN, TASK and LAK its carriers are neither clearly free nor clearly bound. In HSE06, r²SCAN, TASK and LAK a band edge isn't well defined.", "HSE06": -0.376}]}, {"quantity": "the lattice's mean linear strain over the dopants' density, in Å³", "methods_and_checks": ["r²SCAN in VASP 6.6.1 (our patched build): the stress of an ordered supercell, relaxed at the undoped lattice, over the host's stiffness. Against measured lattices, for 17 dopants in Si, Ge, diamond, GaAs, GaSb and two oxides, the median error in the strain over the dopants' density was 0.25 Å³, or 9%, with every sign right, which passed our check. In those oxides, Nb's in SrTiO₃ was 1% too large, and Sn's in In₂O₃ 37% too small. It has no layered host."], "members": [{"member": "1.56% of the Si sites (7.6×10²⁰ cm⁻³)", "note": "In r²SCAN, TASK and LAK it has a moment. In r²SCAN, TASK and LAK a band edge isn't well defined.", "r²SCAN": 3.43}, {"member": "3.12% of the Si sites (1.5×10²¹ cm⁻³)", "note": "In HSE06, r²SCAN, TASK and LAK it has a moment. In HSE06, r²SCAN, TASK and LAK a band edge isn't well defined.", "r²SCAN": 3.43}, {"member": "6.25% of the Si sites (3.0×10²¹ cm⁻³)", "note": "In HSE06, r²SCAN, TASK and LAK it has a moment. In HSE06, r²SCAN, TASK and LAK its carriers are neither clearly free nor clearly bound. In HSE06, r²SCAN, TASK and LAK a band edge isn't well defined.", "r²SCAN": 3.45}]}]}